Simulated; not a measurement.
{"formula": "Na4CoBr6", "space_group": "Cc", "property": "Bader charges", "method": {"name": "r²SCAN+U+rVV10 (U = 2.3 eV on Co), with Bader's analysis of the density", "program": "our DFT code", "known_error": "In our tests on over 100 crystals, our DFT code's and VASP's mean charges of an element differed by 0.01 e in the median, and by about 0.3 e at most, in perchlorates, where our DFT code's match a calculation with all the electrons."}, "notes": ["Sites are numbered by element in the order of the structure's list, and are given only where an element's atoms differ by 0.05 e or more.", "A Bader charge is not an oxidation state: in a salt it's usually smaller, and in an alloy it also counts how the atoms share the space.", "Our own script averages the atoms' charges, and gives any maximum of the density on a bond between two like atoms of a non-metal or metalloid to those atoms.", "The remaining notes are on the crystal's structure and ground state.", "In our tests on five chlorides and bromides, the gap in r²SCAN with a U was up to 1.5 eV too narrow.", "r²SCAN+U+rVV10 can choose the wrong magnetic order, or give one to a crystal that really has none."], "caution": "The crystal's structure or ground state is in some doubt; see the notes after the results.", "values": {"mean_charges_e": {"Na": 0.88, "Co": 1.06, "Br": -0.76}, "charges_of_unlike_sites_e": {"Br1": -0.72, "Br2": -0.71, "Br3": -0.71, "Br4": -0.86, "Br5": -0.69, "Br6": -0.86}, "mean_basin_volumes_Å3": {"Na": 10.5, "Co": 13.8, "Br": 45.4}}, "structure": {"cell": {"a": 13.425, "b": 7.606, "c": 13.87, "beta": 110.24}, "sites": [["Na", "4a", 0, 0.1093, 0], ["Na", "4a", 0.1285, 0.3149, 0.335], ["Na", "4a", 0.2874, 0.3223, 0.6859], ["Na", "4a", 0.3482, 0.1264, 0.0027], ["Co", "4a", 0.0522, 0.2297, 0.7423], ["Br", "4a", 0.08, 0.4846, 0.6481], ["Br", "4a", 0.1499, 0.0075, 0.2011], ["Br", "4a", 0.1379, 0.304, 0.9215], ["Br", "4a", 0.3112, 0.2337, 0.4995], ["Br", "4a", 0.3647, 0.3123, 0.189], ["Br", "4a", 0.4491, 0.2944, 0.8815]], "relaxed_in": "r²SCAN+U+rVV10 (U = 2.3 eV on Co)", "starting_structure": "a calculated one from the Alexandria database"}, "ground_state": {"method": "r²SCAN+U+rVV10", "program": "our DFT code", "energy_above_hull_meV_per_atom": 76, "magnetic_order": "antiferromagnetic"}, "notes_on_the_results": {"notes": ["The remaining notes are on the crystal's structure and ground state.", "The crystal's relaxation moved far from the starting structure.", "The spins lie 7.6 Å or more apart and hardly couple, so they would be paramagnetic at all but the lowest temperatures."]}, "run_times": {"this_property": ["Our DFT code, r²SCAN+U+rVV10 single point with Bader charges (44 atoms, 50 k-points, spin-polarised): 7.3 min on 16 vCPUs (Intel Xeon)."]}}